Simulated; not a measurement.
{"formula": "Gd3(BO3)2F3", "space_group": "C2/c", "property": "effective masses", "method": {"name": "r²SCAN without spin–orbit coupling or phonons, as the bare bands' conductivity masses, averaged over each edge's carriers at 300 K", "program": "The DFT code and BoltzTraP2 26.3.1", "known_error": "We have no test on magnets or on bands as narrow as its electrons' and holes', whose masses depend strongly on the functional, and whose real carriers often hop as small polarons."}, "notes": ["A carrier's mass is the harmonic mean over directions.", "The distance to the next band is the least at one k-point, among the states within 0.1 eV of the edge.", "A density-of-states mass is that of one band with both spins which would hold as many carriers.", "Spin–orbit coupling on its heavy atoms can change the masses markedly.", "The moments are held in their order, which a real crystal may have lost at 300 K. Another order, even of nearly the same energy, can halve or double a heavy mass.", "Values are capped at 50 mₑ. A heavier mass is only rough, and the interpolation's noise can make it far too light.", "Coordinates of k are in the reciprocal axes of the conventional cell.", "The remaining notes are on the crystal's structure and ground state.", "The gap in r²SCAN is typically 20 to 30% too narrow, by our tests.", "r²SCAN can choose the wrong magnetic order, or give one to a crystal that really has none."], "caution": "Some of these results are doubtful; see the notes after them.", "structure": {"cell": {"a": 12.733, "b": 6.203, "c": 8.271, "beta": 97.33}, "sites": [["Gd", "4e", 0, 0.0998, 0.25], ["Gd", "8f", 0.1771, 0.3944, 0.6785], ["B", "8f", 0.1801, 0.0926, 0.0219], ["O", "8f", 0.1496, 0.2295, 0.1373], ["O", "8f", 0.1482, 0.1055, 0.8573], ["O", "8f", 0.24, 0.4454, 0.4257], ["F", "4e", 0, 0.4792, 0.25], ["F", "8f", 0.052, 0.1783, 0.5388]], "relaxed_in": "r²SCAN", "starting_structure": "a calculated one from the Materials Project"}, "values": {"electron_mass_mₑ": "over 50", "electron_masses_by_direction_mₑ": {"normal to the ab plane": "over 50", "along b": "over 50", "along a": "over 50"}, "electron_density_of_states_mass_mₑ": 37, "effective_density_of_conduction_states_at_300_K_per_cm3": 5.6e+21, "conduction_bottom_at": "Γ", "distance_to_the_next_conduction_band_of_its_spin_eV": 0.0, "distance_to_the_conduction_bottom_of_the_other_spin_eV": 0.2, "hole_mass_mₑ": 7.8, "hole_masses_by_direction_mₑ": {"along c": 3.7, "along b": 10, "normal to the bc plane": "over 50"}, "hole_density_of_states_mass_mₑ": 10, "effective_density_of_valence_states_at_300_K_per_cm3": 8e+20, "valence_top_at": "zone-boundary point k = (1, 0, 0)", "distance_to_the_next_valence_band_of_its_spin_eV": 0.02, "distance_to_the_valence_top_of_the_other_spin_eV": 0.02}, "ground_state": {"method": "r²SCAN", "program": "dft", "energy_above_hull_meV_per_atom": 16, "magnetic_order": "ferrimagnetic", "kind_of_order_is_decided_in_this_method": false}, "notes_on_the_results": {"notes": ["Electrons, whose edge lies at Γ: 270 mₑ normal to the ab plane, 580 along b and 660 along a, with a harmonic mean of 430. Their density-of-states mass, that of one band with both spins which would hold as many carriers as all their valleys do, is 36.8 mₑ. At the edge's own wavevector, the next band of its spin lies 0.04 eV higher. Among the states within 0.1 eV of the edge, that vertical distance falls to zero. The other spin's edge lies about 0.20 eV higher.", "Holes, whose edge lies at the zone-boundary point k = (1, 0, 0): 3.69 mₑ along c, 10.1 along b and 83 normal to the bc plane, with a harmonic mean of 7.84. Their density-of-states mass, that of one band with both spins which would hold as many carriers as all their valleys do, is 10.0 mₑ. At the edge's own wavevector, the next band of its spin lies 0.15 eV lower. Among the states within 0.1 eV of the edge, that vertical distance falls to about 0.02 eV. The other spin's edge lies about 0.02 eV lower.", "HSE06 puts the conduction bottom at zone-boundary point k = (0, 0, 0.5), so the electrons' masses may differ from these.", "The conduction bottom is probably gadolinium's empty 4f level, as it chiefly was in 161 of the 162 similar crystals with such heavy electrons whose edges we analysed. The electrons' masses then depend strongly on where that level falls, and in one repeat a second code's was nearly three times as heavy.", "The remaining notes are on the crystal's structure and ground state.", "The magnetic order is undecided, since the lowest states are too close to rank with confidence."]}, "run_times": {"this_property": ["r²SCAN single point with band energies, 10 runs (28 atoms, 120 k-points, spin-polarised): from 36 s (bands at 1 k-point) to 1.8 min (bands at 160 k-points) on 16 vCPUs (AMD EPYC), summing to 14 min.", "BoltzTraP2, band interpolation and Boltzmann transport (28 atoms, 50 bands, 628 irreducible k-points): 25 s on 4 vCPUs (AMD EPYC).", "Together these used 3.7 vCPU-hours."]}}